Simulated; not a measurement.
{"material": "Dy on BeTe(110)", "family": "semiconductors under one contact", "design": {"semiconductor": "BeTe", "face": "(110)", "contact": "Dy"}, "name": "Dy on BeTe(110)", "semiconductor": "BeTe", "semiconductor_face": "(110)", "contact": "Dy", "contact_structure": "hcp", "contact_space_group": "P6_3/mmc", "spin": "none, so any magnetic order is left out", "terminating_element": null, "segregated_element": null, "method": "Periodic cells of alternating semiconductor and contact, each with two interfaces and its own orientation of the contact, which takes the strain. The learned potential PET-MAD chose each cell's endings and arrangement. Our DFT code then relaxed all but the semiconductor's middle in r²SCAN (PAW, 480 eV). A barrier joins r²SCAN's Fermi level to the bulk's HSE06 band edges through the electrostatic potential in that middle, with spin–orbit coupling in the valence edge. It and the interface energy are means of the cell's two interfaces. The interface energy is against the bulk semiconductor and the strained contact, whose strain energy is the learned potential's, at the chemical potentials given, which are in the middle of any range that is left free, and against the pure element for any added atoms. That with no reservoir has each cell at the potentials that favour it least, of those that the two crystals allow. A relaxation has settled once its forces are under 0.12 eV/Å and the next step promises under 0.03 eV, or once they are under 0.35 eV/Å and two steps have gained under 0.03 eV.", "check_against_measurements": {"summary": "The calculated electron barriers were compared with 84 published values, for cleanly laid metals and a few silicides on 16 semiconductors, and their difference between two semiconductors under one contact was 0.42 eV off (root mean square), or 0.38 eV without two partly finished cases. Diamond, SiC, GaN and ZnO were then set aside, as their barriers had been 0.6 to 1.2 eV off in separate checks of changing the contact, and on the other eleven it was 0.30 eV off, against 0.58 eV for predicting none, with barriers that were 0.16 eV too low on average, and nearly 0.4 eV on ZnS, ZnTe and CdTe. The difference between two contacts on one III–V crystal was worse than predicting none, and so was that between two nitrides or other such compounds on Si or Ge. On Ge, counting a later comparison, six of the seven contacts that were calculated under 0.35 eV measure 0.49 to 0.60. The ordered alloys, InAs, GaSb, AlSb, AlP, BP, BAs, BeTe, CdSe, the polar faces of CdS, compound contacts on any of these but Si and Ge, hole barriers, interface energies and the effect of changing the face are unchecked.", "properties": {"electron barrier": {"bar": "missed, with an error in a change of 0.42 eV, against a bar of 0.40 and 1.50 for predicting no change, once two partly finished cases are counted", "least_change_taken_as_resolved": "0.45 eV"}}, "failed": {"a barrier's change between two contacts on one III–V crystal": "an error in a change of 0.22 eV, against a bar of 0.40 and 0.17 for predicting no change", "a barrier's change between two nitrides or other such compounds on Si or Ge": "an error in a change of 0.36 eV, against a bar of 0.40 and 0.26 for predicting no change"}}, "known_limit": "Where our DFT code holds a lanthanide's 4f shell in the core, it uses pslibrary's PAW files with an added f projector. That projector was set by agreement with VASP, so a repeat in VASP isn't wholly independent.", "notes": ["the 4f electrons of Dy are held in the core, as for a trivalent atom", "every interface is clean and at 0 K; the search lets the outer 3 to 4 Å of each crystal mix, which for a reactive metal can take up most or all of the contact, as that may be only 11 Å thick", "the search is short and can miss the lowest arrangement, and the barriers have no image lowering or band bending", "the k-mesh is shifted to leave out the zone's centre, so states at a band's very edge aren't sampled; a negative barrier means that the Fermi level lies in the band, and its size is rough", "VASP supplied the band edges' small steps from the k-mesh to the true extrema, and the spin–orbit shift", "the learned potential was given Y in place of Dy"], "caution": "Some of these results are doubtful; see the notes after them.", "electron_barrier_eV": 0.36, "hole_barrier_eV": 2.04, "hse06_band_gap_eV": 2.41, "interface_energy_J_per_m2": -2.04, "interface_energy_with_no_reservoir_J_per_m2": -1.46, "values_are": "means over the cells", "cells_without_a_result": 0, "barrier_standard_error_eV": 0.14, "barrier_standard_error_is": "from the 0.14 eV by which such a contact's cells usually scatter", "chemical_potentials_against_the_elements_eV": {"Be": -0.47, "Te": -0.47, "Dy": 0.0}, "cells": [{"contact_face": "(10-11)", "contact_strains_percent": [4.3, -6.8], "area_angstrom2": 45.3, "formula": "Be22Dy18Te29", "electron_barrier_eV": 0.36, "hole_barrier_eV": 2.04, "interface_energy_J_per_m2": -2.04, "rough_electron_barriers_at_the_semiconductors_upper_and_lower_faces_from_the_field_in_its_middle_eV": [0.49, 0.24], "k_mesh": [4, 4, 1], "largest_force_eV_per_angstrom": 0.107, "relaxation_settled": true, "thickest_mixed_layer_angstrom": 4.3, "contact_atoms": 18, "contact_atoms_over_3.6_angstrom_from_the_semiconductors": 3, "structure_from_the_learned_potential": {"lattice_angstrom": [[4.002, 5.66, 0.0], [-4.002, 5.66, 0.0], [2.178, -1.527, 41.384]], "species": ["Dy", "Dy", "Dy", "Dy", "Dy", "Te", "Te", "Te", "Dy", "Dy", "Be", "Te", "Te", "Be", "Be", "Be", "Te", "Te", "Te", "Te", "Be", "Be", "Te", "Te", "Be", "Be", "Te", "Te", "Be", "Be", "Te", "Te", "Be", "Be", "Te", "Te", "Be", "Be", "Te", "Te", "Be", "Be", "Te", "Te", "Be", "Be", "Te", "Te", "Be", "Be", "Be", "Be", "Te", "Te", "Te", "Dy", "Dy", "Te", "Dy", "Dy", "Dy", "Te", "Te", "Dy", "Dy", "Dy", "Dy", "Dy", "Dy"], "cartesian_positions_angstrom": [[0.614, 3.32, -19.202], [0.748, 8.417, -19.731], [-4.214, 7.792, -16.096], [0.854, 5.509, -15.985], [-0.352, 9.038, -16.238], [1.557, 7.686, -14.041], [-2.251, 5.632, -14.871], [1.562, 3.629, -13.666], [0.009, 1.011, -12.577], [-0.126, 8.668, -11.856], [-0.007, 11.006, -10.189], [-2.03, 7.044, -10.04], [2.009, 7.126, -10.05], [0.02, 5.929, -9.573], [-1.998, 8.488, -7.961], [1.994, 8.485, -7.958], [-0.005, 9.888, -8.037], [0.004, 4.196, -8.003], [-2.001, 7.075, -6.004], [2.001, 7.075, -6.004], [-4.002, 5.66, -6.004], [0.0, 5.66, -6.004], [0.0, 9.905, -4.002], [0.0, 4.245, -4.002], [-2.001, 8.49, -4.002], [-2.001, 2.83, -4.002], [-2.001, 7.075, -2.001], [2.001, 7.075, -2.001], [0.0, 0.0, -2.001], [0.0, 5.66, -2.001], [0.0, 9.905, 0.0], [0.0, 4.245, 0.0], [2.001, 2.83, 0.0], [-2.001, 2.83, 0.0], [-2.001, 7.075, 2.001], [2.001, 7.075, 2.001], [-4.002, 5.66, 2.001], [0.0, 5.66, 2.001], [0.0, 9.905, 4.002], [0.0, 4.245, 4.002], [2.001, 2.83, 4.002], [-2.001, 2.83, 4.002], [-2.001, 7.075, 6.004], [2.001, 7.075, 6.004], [-4.002, 5.66, 6.004], [0.0, 5.66, 6.004], [-0.014, 4.226, 8.0], [-0.039, 9.858, 8.015], [2.003, 8.507, 7.966], [-2.05, 8.462, 7.996], [-0.084, 0.278, 9.581], [0.033, 5.581, 9.978], [1.92, 7.176, 10.039], [-2.03, 7.02, 10.093], [0.386, 4.401, 12.087], [-0.226, 1.538, 12.582], [-0.42, 7.19, 12.849], [0.491, 10.076, 13.343], [1.649, 4.712, 14.874], [2.124, 8.366, 15.259], [-2.935, 6.426, 15.804], [-0.611, 4.524, 17.39], [-0.585, 8.526, 16.851], [1.271, 2.34, 18.969], [1.162, 9.932, 22.568], [0.528, 10.216, 19.217], [1.914, 6.66, 18.15], [0.347, 3.92, 23.503], [0.023, 4.838, 20.436]]}, "structure_relaxed_in_r2scan": {"lattice_angstrom": [[4.002, 5.66, 0.0], [-4.002, 5.66, 0.0], [3.717, -1.557, 40.626]], "species": ["Dy", "Dy", "Dy", "Dy", "Dy", "Te", "Te", "Te", "Dy", "Dy", "Be", "Te", "Te", "Be", "Be", "Be", "Te", "Te", "Te", "Te", "Be", "Be", "Te", "Te", "Be", "Be", "Te", "Te", "Be", "Be", "Te", "Te", "Be", "Be", "Te", "Te", "Be", "Be", "Te", "Te", "Be", "Be", "Te", "Te", "Be", "Be", "Te", "Te", "Be", "Be", "Be", "Be", "Te", "Te", "Te", "Dy", "Dy", "Te", "Dy", "Dy", "Dy", "Te", "Te", "Dy", "Dy", "Dy", "Dy", "Dy", "Dy"], "cartesian_positions_angstrom": [[1.33, 3.054, -18.944], [0.868, 8.207, -18.979], [-4.268, 8.169, -16.015], [0.887, 5.8, -15.954], [-0.404, 9.118, -15.854], [1.637, 7.866, -13.875], [-2.302, 5.84, -15.208], [1.46, 3.788, -13.468], [0.121, 1.01, -12.74], [-0.173, 8.726, -11.771], [0.004, 11.137, -10.2], [-2.036, 7.028, -10.003], [2.02, 7.116, -10.041], [0.03, 5.947, -9.585], [-1.983, 8.486, -7.998], [1.975, 8.474, -8.004], [-0.004, 9.91, -8.037], [0.002, 4.203, -7.984], [-2.001, 7.075, -6.004], [2.001, 7.075, -6.004], [-4.002, 5.66, -6.004], [0.0, 5.66, -6.004], [0.0, 9.905, -4.002], [0.0, 4.245, -4.002], [-2.001, 8.49, -4.002], [-2.001, 2.83, -4.002], [-2.001, 7.075, -2.001], [2.001, 7.075, -2.001], [0.0, 0.0, -2.001], [0.0, 5.66, -2.001], [0.0, 9.905, 0.0], [0.0, 4.245, 0.0], [2.001, 2.83, 0.0], [-2.001, 2.83, 0.0], [-2.001, 7.075, 2.001], [2.001, 7.075, 2.001], [-4.002, 5.66, 2.001], [0.0, 5.66, 2.001], [0.0, 9.905, 4.002], [0.0, 4.245, 4.002], [2.001, 2.83, 4.002], [-2.001, 2.83, 4.002], [-2.001, 7.075, 6.004], [2.001, 7.075, 6.004], [-4.002, 5.66, 6.004], [0.0, 5.66, 6.004], [-0.029, 4.248, 7.987], [-0.056, 9.881, 7.997], [1.984, 8.515, 8.0], [-2.06, 8.482, 8.007], [-0.126, 0.256, 9.662], [-0.06, 5.653, 9.969], [1.885, 7.169, 10.035], [-2.09, 7.066, 10.005], [0.147, 4.491, 12.071], [-0.921, 1.809, 12.964], [-0.926, 7.397, 12.906], [0.212, 10.394, 13.532], [1.09, 4.972, 14.914], [0.769, 8.228, 15.61], [-2.752, 6.713, 15.825], [-1.214, 4.24, 17.093], [-1.344, 9.537, 17.25], [2.857, 1.196, 19.023], [2.99, 9.885, 22.258], [0.779, 9.722, 19.506], [2.638, 6.852, 18.447], [2.303, 3.818, 22.432], [0.7, 3.969, 19.534]]}}], "notes_on_the_results": {"notes": ["in cell 1 the two interfaces together are rich in the semiconductor's anions, as the search could choose among a face's endings and add atoms; a real contact with fewer to draw on could have another barrier", "in its cell the two crystals have mixed, so the interface isn't abrupt: the barrier there is that of the mixed layer found, and not of the contact's own crystal and face, and the interface energy includes the heat of that reaction, as far as this thin cell and short search let it go", "the search could add or remove atoms at the chemical potentials given, as if from a reservoir, and the interface energy includes what that gained; had the two crystals been their only source, with pure elements left over, the same cells would give −1.46 J/m², or less if those elements reacted in turn"]}, "run_times": ["structure search with the learned potential PET-MAD, 4 runs (69 to 192 atoms): 339 to 815 s each on 16 vCPUs (AMD EPYC, Intel Xeon).", "r²SCAN relaxation in our DFT code (69 atoms): 409 s on 16 vCPUs (Intel Xeon).", "r²SCAN single point in our DFT code (69 atoms): 339 s on 16 vCPUs (Intel Xeon)."]}